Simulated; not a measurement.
{"formula": "V2AlC", "space_group": "P6_3/mmc", "property": "the phonon spectrum, its stability, and the vibrational entropy and zero-point energy", "method": {"name": "harmonic phonons, starting from the crystal as relaxed in r²SCAN", "program": "dft", "settings": {"functional": "r2SCAN"}, "run_in": "r²SCAN", "by_quantity": ["standard entropy: r²SCAN, harmonic, at 298 K", "heat capacity: r²SCAN, harmonic, at constant volume, at 298 K", "highest phonon at Γ without LO–TO splitting: r²SCAN, harmonic"], "in_general": "Force constants come from frozen waves, after relaxing the crystal again if the functional is another, and the LO–TO splitting from Born charges. Anharmonicity is left out, so a structure that heat keeps stable can have imaginary modes. Soft modes depend strongly on the cell, and therefore on the functional. Nine in ten simple crystals' entropies lie within 6% of measured ones (76 tests; CRC Handbook; Robie and Hemingway, 1995). The DFT code gives the forces and Born charges. Our own scripts find the force constants and frequencies at the calculated wavevectors. phonopy interpolates between them, and the scripts sum over its modes."}, "notes": ["Harmonic phonons with r²SCAN, by frozen waves at 8 distinct wavevectors, interpolated by phonopy from a superlattice that is at least 9 Å across. The electrons are smeared by 0.15 eV, which weakens any anomaly that comes from the Fermi surface.", "Dispersion: every mode's frequency in cm⁻¹ along three lines from Γ, in the reciprocal axes of the conventional cell, up to the wave that doubles the primitive cell. A point with * is interpolated. On a superlattice under 10 Å across, a low mode with * can be off by half or more, as one was in HfVGe."], "values": {"has_no_imaginary_phonon_by_r²SCAN": true, "lowest_optical_phonon_at_Γ_(negative_if_imaginary)_by_r²SCAN_in_cm⁻¹": 112, "highest_phonon_at_Γ_without_the_LO_shift_by_r²SCAN_in_cm⁻¹": 699, "lowest_phonon_among_the_waves_that_double_the_cell_(negative_if_imaginary)_by_r²SCAN_in_cm⁻¹": 70, "most_imaginary_phonon_(negative_or_0_if_there_is_none)_by_r²SCAN_in_cm⁻¹": 0, "top_of_the_phonon_spectrum_by_r²SCAN_in_cm⁻¹": 726, "mean_phonon_frequency_by_r²SCAN_in_cm⁻¹": 377, "ratio_of_the_lowest_phonon_gap's_upper_edge_to_its_lower_(1_if_there_is_no_gap)_by_r²SCAN": 1.61, "zero-point_energy_by_r²SCAN_in_meV_per_atom": 70.1, "vibrational_entropy_at_298_K_by_r²SCAN_in_J/(K·mol_of_atoms)": 16.5, "harmonic_heat_capacity_at_298_K_by_r²SCAN_in_J/(K·mol_of_atoms)": 18.8}, "structure": {"cell": {"a": 2.885, "c": 13.116}, "sites": [["V", "4f", "1/3", "2/3", 0.5856], ["Al", "2c", "1/3", "2/3", 0.25], ["C", "2a", 0, 0, 0]], "relaxed_in": "r²SCAN", "starting_structure": "a calculated one from the Materials Project"}, "notes_on_the_results": {"notes": ["Stability: no mode is imaginary at the wavevectors that were calculated, and the interpolation finds none between them, though it can miss a weak instability to a uniform strain.", "At Γ the optical modes are at 112 (×2), 162 (×2), 168, 199 (×2), 256 (×2), 257 (×2), 268, 358, 359, 390, 661, 662, 699 (×2) and 699 (×2) cm⁻¹. The whole spectrum's top is 726 cm⁻¹.", "On the zone's boundary, where a wave doubles the cell, the lowest mode at each point is 70 cm⁻¹ at A, 198 cm⁻¹ at M and 199 cm⁻¹ at L. The softest has 75% of its kinetic energy on V and 17% on Al, and moves the atoms mostly perpendicular to c.", "Branches, with each element's share of their kinetic energy: 18 from 0 to 396 cm⁻¹ (64% V, 33% Al); 2 from 639 to 664 cm⁻¹ (90% C, 10% V); 4 from 686 to 726 cm⁻¹ (94% C). The widest gap between them spans 243 cm⁻¹. The lowest gap runs from 396 to 639 cm⁻¹, and the frequency of its upper edge is 1.61 times that of its lower edge.", "The mean frequency is 377 cm⁻¹. By element it is 290 for V, 276 for Al and 653 for C. At 298 K the root-mean-square displacement along one axis, averaged over all directions, is 0.053 Å for V, 0.071 Å for Al and 0.059 Å for C. On a superlattice under 10 Å across they may be off by 5% or more, since it has few of the long waves on which they rest.", "The zero-point energy is 70.1 meV per atom, and the vibrational free energy, with it, is 50 meV per atom at 298 K, −27 at 600 K and −184 at 1000 K. At 298 K the entropy is 16.5 and the heat capacity at constant volume 18.8 J/(K·mol of atoms), which is 75% of 3R. These leave out anharmonicity, thermal expansion and the electrons' part.", "Along (ζ, 0, 0), ζ = 0: 0 (×3), 112 (×2), 162 (×2), 168, 199 (×2), 256 (×2), 257 (×2), 268, 358, 359, 390, 661, 662, 699 (×2), 699 (×2); ζ = 1/8*: 80, 90, 131, 136, 140, 154, 172, 205, 221, 226, 253, 261, 263, 269, 286, 358, 359, 385, 663, 664, 693, 693, 693, 694; ζ = 1/4*: 147, 158, 172, 185, 189, 221, 224, 242, 260, 265, 269, 273, 283, 301, 325, 358, 367, 370, 660, 661, 686, 688, 694 (×2); ζ = 3/8*: 185, 199, 212, 228, 229, 250, 264, 269, 275, 279, 287, 295, 334, 342, 342, 348, 380, 381, 648, 649, 694, 696, 712, 713; ζ = 1/2: 198, 200, 241, 252, 257, 258, 264, 271, 272, 290, 304, 304, 326, 347, 352, 369, 385, 396, 639, 640, 702, 703, 724, 726.", "Along (ζ, ζ, 0), ζ = 0: as above; ζ = 1/6: 158, 189, 191, 204, 217, 227, 240, 251, 263, 268, 279, 288, 294, 307, 334, 357, 362, 369, 659, 660, 687, 689, 696, 697; ζ = 1/4*: 204, 231, 250, 250, 256, 261, 274, 281, 283, 287, 311, 313, 335, 335, 341, 358, 360, 371, 652, 653, 700, 702, 714, 715; ζ = 1/3: 235 (×2), 262 (×2), 267, 275, 293 (×2), 301, 305 (×2), 312, 350 (×2), 351, 351, 355 (×2), 653, 654, 713 (×2), 715 (×2); ζ = 1/2: 198, 200, 241, 252, 257, 258, 264, 271, 272, 290, 304, 304, 326, 347, 352, 369, 385, 396, 639, 640, 702, 703, 724, 726.", "Along (0, 0, ζ), ζ = 0: as above; ζ = 1/8*: 18 (×2), 27, 108 (×2), 162, 165 (×2), 198 (×2), 256 (×2), 257 (×2), 272, 349, 366, 390, 661, 662, 699 (×2), 699 (×2); ζ = 1/4*: 36 (×2), 53, 98 (×2), 147, 171 (×2), 195 (×2), 256 (×2), 257 (×2), 283, 338, 373, 388, 661, 662, 699 (×2), 699 (×2); ζ = 3/8*: 53 (×2), 79, 85 (×2), 127, 178 (×2), 191 (×2), 256 (×2), 257 (×2), 297, 325, 378, 386, 661, 662, 699 (×2), 699 (×2); ζ = 1/2: 70 (×4), 103 (×2), 185 (×4), 257 (×4), 312 (×2), 382 (×2), 662 (×2), 699 (×4)."]}, "run_times": {"this_calculation": ["r²SCAN single point (8 atoms, 1,200 k-points): 16 s on 4 vCPUs (Intel Xeon).", "r²SCAN single point, 30 runs: from 16 s (8 atoms, 1,200 k-points) to 9.9 min (48 atoms, 200 k-points) on 16 vCPUs, summing to 79 min.", "phonopy, phonon spectrum and thermal properties from given force constants (8 atoms): 2 s on 4 vCPUs (AMD EPYC).", "phonopy, phonon dispersion from given force constants (8 atoms): 1 s on 4 vCPUs (AMD EPYC).", "Together these used 21 vCPU-hours."]}}